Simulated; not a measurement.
{"step": "Al(dmap)I* → Al(dmap)* + I*", "abbreviations": {"dmap": "1-dimethylamino-2-propoxide, C5H12NO"}, "face": "NiAl(100)", "about": "Part of a network of reactions for the thermal atomic layer deposition of NiAl on itself. The slab was cut from the crystal at rev-vdW-DF2's lattice (a = 2.881 Å), and is 8.6 Å thick, with its lowest 57% of atoms held and Al outermost. In rev-vdW-DF2 its surface energy is 26% above that of the lowest face that was tried, (110), at chemical potentials midway between those of the film's equilibria with its two neighbouring solids. In rev-vdW-DF2's tests of this slab with Cl, CO and an adatom, a finer k-mesh than the energies' moved an energy of adsorption by up to 0.02 eV (1.4%), a wider cell (where the site was the same) by 0.007 eV (0.4%), and more held layers by 0.03 eV (1.9%), where the percentages are of those energies' mean size.", "method": "Plane-wave PAW DFT in our DFT code. rev-vdW-DF2 made the structures and vibrations, from starts that learned potentials proposed, and r²SCAN+rVV10, optB88-vdW and RPBE are single points on those structures. optB88-vdW is close kin to rev-vdW-DF2, so their agreement shows little, and RPBE has no dispersion, so it binds large fragments too weakly. A star marks what is adsorbed. Each fragment is alone in its cell on a clean face, where a film that grows is crowded and rough. Energies are electronic, with no zero-point energy unless they say so. The slab is Al48Ni36, with its lowest 48 atoms held, in a cell of 1.00 nm² by 27.5 Å, with a dipole correction. Its k-mesh is 2×2 shifted for structures and 3×3 shifted for energies, which are extrapolated from a Gaussian smearing of 0.2 eV. Each energy had a search for lower electronic states. rev-vdW-DF2's also tested for a magnet, and the other methods have spin only where it found one. Wavenumbers are with the slab held still, so by the reduced mass the stretch of a bond to one of its atoms is too low, by up to about half where that atom is much the lighter. Reactants and products are each at their lowest found, and apart, from runs that aren't among those timed here. Atoms count as bonded within 1.22 times the sum of their covalent radii plus 0.1 Å, and hollows of different stacking aren't told apart.", "search": "The learned potential PET-MAD began 18 scans and 40 guesses with the bonds half made, and refined the lowest, which it also tried at 24 other places. Another learned potential climbed from 32 copies of the lowest tops. DFT tried 5 of the lowest paths, and a lower one may exist. Moves between sites and conformers are taken to be faster than the step. One calculator jumped between all these structures, which is the likely cause of any warning on its trajectory's energy.", "known_errors": ["Against 15 barriers of small molecules on Ru, Rh, Ir and NiAl, derived from measurements (three are those of functionals that match molecular beams, one of them RPBE), the mean absolute error was 0.41 eV (46% of the mean size) in rev-vdW-DF2, 0.50 (55%) in r²SCAN+rVV10, 0.35 (39%) in optB88-vdW and 0.16 (18%) in RPBE. On average rev-vdW-DF2 put the 7 from the gas 0.56 eV (77%) too low, the 5 splittings on the surface 0.29 eV (31%) too low and the 3 recombinations 0.28 eV (22%) too high. In rev-vdW-DF2, 29 differences between them of over 0.2 eV (0.87 on average) were 58% off, and 86% had the right sign. So rev-vdW-DF2 missed our pass mark (0.2 eV and 25%, with differences under 50% off and 85% right in sign). RPBE met it. Trends between faces are barely tested. No measured case had a halogen, a precursor or a large ligand, or was on Mo or a silicide.", "In all 26 whole reactions that were checked against tabulated enthalpies (of metal halides, carbonyls and RuO₄), all four methods put the way from the gaseous precursor to the film too far uphill, by a mean 1.6 to 1.9 eV a molecule (47% to 57% of the mean size). Their spread doesn't show this error, and how it's shared among the steps is unknown.", "A random 162 steps were searched again on PET-MAD alone, about three times as hard and from another seed. In rev-vdW-DF2 its top was over 0.1 eV lower (about 14% of a typical barrier) in 24, and that much higher in 11. Only 10 of the lower ones were converged saddles that lead to the products, and those were at most 0.5 eV lower.", "As a test of the program alone, VASP made r²SCAN+rVV10 single points on the same structures for 1099 steps of smaller fragments without spin. Its barriers differed from our DFT code's by a mean 0.004 eV (0.6% of their mean size), and by at most 0.03."], "outcome": "In DFT a rough band between a minimum of the reactants and one of the products showed no saddle above both, so the top is the highest minimum on it.", "reaction_energy_eV": {"rev-vdW-DF2": -0.36, "r²SCAN+rVV10": -0.44, "optB88-vdW": -0.29, "RPBE": -0.45, "range": "0.16 eV, 42% of their mean size (0.15 eV without RPBE)", "signs": "agree"}, "in_rev-vdW-DF2": {"apart": {"Al(dmap)I*": "Al to 2 Al; O to 1 Al; I to 1 Al", "Al(dmap)*": "Al to 4 Al; O to 1 Al", "I*": "I to 2 Al"}, "along_the_path": {"before": {"eV_against_the_top_on_the_structures_mesh": 0.0, "parting_Al1–I21_Å": 3.43, "bonded": "Al to 4 Al; O to 1 Al; I to 1 Al"}, "top": {"eV_against_the_top_on_the_structures_mesh": 0.0, "parting_Al1–I21_Å": 3.43, "bonded": "Al to 4 Al; O to 1 Al; I to 1 Al"}, "after": {"eV_against_the_top_on_the_structures_mesh": -0.29, "parting_Al1–I21_Å": 4.76, "bonded": "Al to 4 Al; O to 1 Al; I to 1 Al"}}, "at_the_top": {"bonds_to_the_slab_Å": {"Al1–Al(s)": [2.52, 2.57, 2.96, 3.17], "O8–Al(s)": [1.89], "I21–Al(s)": [2.77]}, "own_bonds_Å": {"C2–C6": 1.52, "Al1–O8": 1.91, "C6–O8": 1.45, "C6–C9": 1.53, "Al1–N12": 2.08, "C9–N12": 1.49, "N12–C13": 1.48, "N12–C17": 1.49}, "bader_charge_e": "not given, as its basins were doubtful", "work_function_eV": {"clean": 4.22, "with_it": 2.74}, "largest_move_of_a_slab_atom_Å": 0.17, "wavenumbers_cm-1": "26 32 54 68 73 87 104 145 158 163 198 241 243 251 259 293 305 360 396 412 479 494 514 586 813 838 902 916 981 999 1043 1070 1080 1111 1165 1173 1228 1264 1296 1319 1352 1359 1392 1410 1423 1425 1430 1436 1441 1450 1453 2865 2913 2918 2923 2927 2988 2992 3005 3007 3009 3034 3035", "structure_Å": "Al1 0.00 0.00 1.85; C2 3.46 1.69 3.39; H3 4.01 1.48 4.32; H4 4.20 1.79 2.58; H5 2.92 2.65 3.50; C6 2.49 0.57 3.09; H7 3.05 -0.37 2.91; O8 1.71 0.85 1.91; C9 1.49 0.40 4.23; H10 1.99 0.00 5.14; H11 1.05 1.38 4.46; N12 0.37 -0.50 3.83; C13 -0.82 -0.28 4.70; H14 -0.58 -0.54 5.74; H15 -1.13 0.77 4.63; H16 -1.64 -0.92 4.34; C17 0.78 -1.92 3.90; H18 1.02 -2.19 4.94; H19 -0.04 -2.55 3.53; H20 1.65 -2.10 3.25; I21 -0.67 3.26 2.68; Al(s) -1.88 0.15 0.10; Al(s) -0.30 2.56 0.02; Al(s) 2.18 0.93 0.08; Al(s) 0.59 -1.61 0.01"}}, "notes": ["Another path has a saddle in rev-vdW-DF2, at +0.42 eV from this top.", "In rev-vdW-DF2, r²SCAN+rVV10, optB88-vdW, RPBE the top lies below the reactants or the products, so the barrier is at least the rise to the higher of those."], "run_times": ["a search for a fragment's poses with the learned potential PET-MAD (105 atoms): 662 s on 16 vCPUs (AMD EPYC).", "a search for a step's saddles with the learned potential PET-MAD (105 atoms): 870 s on 16 vCPUs (Intel Xeon).", "rev-vdW-DF2 search for a saddle and its ends in our DFT code, with the learned potential PET-MAD choosing the steps, 2 runs (105 atoms): 489 to 1,694 s each on 16 vCPUs (AMD EPYC, Intel Xeon).", "rev-vdW-DF2 relaxation of a slab in our DFT code (84 atoms): 53 s on 16 vCPUs (Intel Xeon).", "rev-vdW-DF2 single point on a slab in our DFT code, with a search for lower electronic states, 3 runs (84 to 105 atoms): 37 to 364 s each on 16 vCPUs (AMD EPYC, Intel Xeon).", "r²SCAN+rVV10 single point on a slab in our DFT code, with a search for lower electronic states, 2 runs (84 to 105 atoms): 130 to 232 s each on 16 vCPUs (AMD EPYC, Intel Xeon).", "optB88-vdW single point on a slab in our DFT code, with a search for lower electronic states, 2 runs (84 to 105 atoms): 73 to 105 s each on 16 vCPUs (Intel Xeon).", "RPBE single point on a slab in our DFT code, with a search for lower electronic states, 2 runs (84 to 105 atoms): 44 to 59 s each on 16 vCPUs (AMD EPYC, Intel Xeon).", "searches for saddles and their ends with a learned potential, and not DFT (105 atoms): 13 s on one shared H100.", "rev-vdW-DF2 force constants of an adsorbate by finite differences in our DFT code, 4 runs (105 atoms): 668 to 1,293 s each on 16 vCPUs (Intel Xeon)."]}